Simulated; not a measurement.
{"formula": "Mg4NiCu3", "space_group": "P4/mmm", "property": "optical response and colour of a metal", "method": {"name": "r²SCAN", "program": "dft", "known_error": "In our tests on 21 metals, its reflectance near 633 nm missed the measured one by 4 percentage points in the median, but by 19 to 28 in copper, TiN and AuAl₂, and in an earlier test by 38 in VN."}, "notes": ["The spectrum is that of independent particles, without local fields or spin–orbit coupling. The free electrons' damping isn't calculated, but taken as 0.1 eV. The transitions between bands are smeared by 0.1 eV, and their lifetimes, which would smooth peaks and dips, are left out.", "A reflectance is a flat surface's at normal incidence, and the colour is that of its mirror reflection in daylight. They and ε are means over polarisations. The film is free-standing and has that mean ε, and the sunlight is AM1.5G. The sphere is far smaller than the wavelength, and a value for a range is a mean over photon energy. The dip is the lowest clear local minimum from 390 to 750 nm, and its place is only rough.", "r²SCAN puts the filled d bands of Cu too high, so any transitions from them begin too low, in a true metal by some tenths of an eV.", "The lowest plasmon is taken as the first energy at which ε₁ rises through zero with an ε₂ under 2, or under 5 if that zero is sharp. The strongest peak of energy loss can lie far higher. Over 8 eV ε₁ often grazes zero, so the plasmon can be many eV wide, and another zero could have counted. Its energy hasn't been tested against measurement."], "structure": {"cell": {"a": 4.361, "c": 6.22}, "sites": [["Mg", "4i", 0, 0.5, 0.2448], ["Ni", "1a", 0, 0, 0], ["Cu", "1b", 0, 0, 0.5], ["Cu", "1c", 0.5, 0.5, 0], ["Cu", "1d", 0.5, 0.5, 0.5]], "relaxed_in": "r²SCAN", "starting_structure": "a calculated one from the Alexandria database"}, "values": {"unscreened_plasma_energy_of_free_electrons_eV": 7.46, "least_unscreened_plasma_energy_over_polarisations_eV": 7.36, "polarisation_of_plasmon_and_onset": "none, as they are those of the mean ε", "lowest_plasmon_eV": 13.75, "interband_onset_eV": null, "reflectance_percent": {"450 nm": 75, "550 nm": 75, "633 nm": 69, "650 nm": 68}, "permittivity_at_633_nm": {"ε1": -14, "ε2": 22}, "dip_in_reflectance": {"wavelength_nm": 740, "reflectance_percent": 67}, "interband_ε2": {"0.5 eV": 54, "0.75 eV": 30, "1 eV": 11, "1.25 eV": 11, "1.5 eV": 15, "2 eV": 21, "3 eV": 6.0, "5 eV": 3.7}, "plasmonic_quality_−ε1/ε2_at_633_nm": 0.63, "colour_CIELAB": {"L*": 89, "a*": -2, "b*": -1, "C*": 2}, "sunlight_absorbed_by_an_opaque_piece_percent": 22, "daylight_through_a_10_nm_film_percent": 21, "width_of_hyperbolic_range_eV": 0.0, "absorption_of_a_small_sphere_in_water_um2_per_um3": {"400 to 700 nm": 14, "700 to 1350 nm": 3.9}, "mean_interband_ε2_from_800_to_2500_nm": 21}, "ground_state": {"method": "r²SCAN", "program": "dft", "energy_above_hull_meV_per_atom": 60, "magnetic_order": "none"}, "notes_on_the_results": {"notes": ["The free electrons' plasma energy is 7.46 eV (7.5 across c and 7.4 along c). With the transitions between bands, the lowest plasmon lies at 13.75 eV, where the mean ε₁ rises through zero and ε₂, with the free electrons' part, is 0.62.", "Up to 8 eV, the mean ε₂ of the transitions between bands has a local peak of 21 at 1.9 eV. It is already over 1 at 0.3 eV, the lowest energy that is looked at, so no onset is given. A clear window, in which it stays under 1 just above the plasmon, is looked for only where the plasmon lies under 5 eV.", "The absorption of a small sphere of it in water has no strong, clear peak between 0.5 and 5 eV, but rises to 143 μm² per μm³ by 5 eV. The sphere's plasmon needs ε₁ near −3.5 and a small ε₂."]}, "run_times": {"this_property": ["r²SCAN single point with independent-particle optics (8 atoms, 490 k-points, 245-point k-mesh for the optics, 102 bands, k·p interpolation between the k-points): 63 s on 4 vCPUs (AMD EPYC)."]}}